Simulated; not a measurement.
{"formula": "K2Si4O9", "space_group": "P6_3/m", "property": "formation and cohesive energy", "units": {"formation energy": "eV per atom", "cohesive energy": "eV per atom"}, "notes": ["The measured volume is a single paper's, mostly at room temperature, and other papers' can differ from it by 1 or 2%.", "These energies are for 0 K, without zero-point motion, and without spin–orbit coupling unless their method names it.", "The starting structure is a measured one from the Crystallography Open Database, with 30 atoms in the primitive cell.", "A method without structure_from relaxed the crystal itself. Its time sums all of its runs on this crystal, with any search of magnetic orders. A method with structure_from starts from that ground state, whose runs its time leaves out, and so does one with relaxed_again_from, which then relaxes the crystal by its own method. Runs on elements and free atoms, which many crystals share, are mostly left out too. Machines differ, so like runs' times can differ severalfold. K-points are counted before symmetry."], "calculated": {"learned potentials": [{"method": "MACE-MPA-0 (a learned potential that was trained on PBE), at its own relaxed structure and not DFT's", "program": "UPET 0.3.1; MACE 0.3.16; ASE 3.30", "values": {"formation energy": -2.569}, "vCPU_hours": 1.2, "longest_run": "The learned potentials MACE-MPA-0, PET-MAD, PET-OMat and PET-OMATPES, relaxation in each (84 atoms): 2.1 min on 4 vCPUs (Intel Xeon)", "time_is_shared_with": ["PET-MAD", "PET-OMATPES", "PET-OMat"]}, {"method": "PET-MAD (a learned potential that was trained on r²SCAN), at its own relaxed structure and not DFT's", "program": "UPET 0.3.1; MACE 0.3.16; ASE 3.30", "values": {"formation energy": -2.867}, "vCPU_hours": 1.2, "longest_run": "The learned potentials MACE-MPA-0, PET-MAD, PET-OMat and PET-OMATPES, relaxation in each (84 atoms): 2.1 min on 4 vCPUs (Intel Xeon)", "time_is_shared_with": ["PET-OMATPES", "PET-OMat", "MACE-MPA-0"]}, {"method": "PET-OMat (a learned potential that was trained on PBE), at its own relaxed structure and not DFT's", "program": "UPET 0.3.1; MACE 0.3.16; ASE 3.30", "values": {"formation energy": -2.615}, "vCPU_hours": 1.2, "longest_run": "The learned potentials MACE-MPA-0, PET-MAD, PET-OMat and PET-OMATPES, relaxation in each (84 atoms): 2.1 min on 4 vCPUs (Intel Xeon)", "time_is_shared_with": ["PET-MAD", "PET-OMATPES", "MACE-MPA-0"]}, {"method": "PET-OMATPES (a learned potential that was trained on r²SCAN), at its own relaxed structure and not DFT's", "program": "UPET 0.3.1; MACE 0.3.16; ASE 3.30", "values": {"formation energy": -2.857}, "vCPU_hours": 1.2, "longest_run": "The learned potentials MACE-MPA-0, PET-MAD, PET-OMat and PET-OMATPES, relaxation in each (84 atoms): 2.1 min on 4 vCPUs (Intel Xeon)", "time_is_shared_with": ["PET-MAD", "PET-OMat", "MACE-MPA-0"]}], "the local density approximation": [{"method": "LDA", "program": "our DFT code", "notes": ["Its PAW files were made for PBE, and in tests two programs' LDA formation energies typically differed by 0.01 eV per atom, and by 0.02 in oxides."], "values": {"formation energy": -2.991}, "volume_above_measured_percent": -3.1, "vCPU_hours": 0.15, "longest_run": "Our DFT code, LDA single point with band energies (30 atoms, 48 k-points, bands at 59 k-points): 18 s on 16 vCPUs (AMD EPYC)"}], "GGAs": [{"method": "BLYP", "program": "our DFT code", "values": {"formation energy": -2.658}, "volume_above_measured_percent": 6.5, "vCPU_hours": 0.11, "longest_run": "Our DFT code, BLYP single point (30 atoms, 48 k-points, spin-polarised): 15 s on 4 vCPUs (AMD EPYC)"}, {"method": "PBE", "program": "VASP 6.6.1", "values": {"formation energy": -2.6}, "volume_above_measured_percent": 4.1}, {"method": "PBE", "program": "our DFT code", "values": {"formation energy": -2.605}, "volume_above_measured_percent": 4.1, "vCPU_hours": 0.11, "longest_run": "Our DFT code, PBE single point (30 atoms, 48 k-points, spin-polarised): 15 s on 4 vCPUs (AMD EPYC)"}, {"method": "PBEsol", "program": "our DFT code", "values": {"formation energy": -2.71}, "volume_above_measured_percent": 0.7, "vCPU_hours": 0.1, "longest_run": "Our DFT code, PBEsol single point (30 atoms, 48 k-points, spin-polarised): 12 s on 4 vCPUs (AMD EPYC)"}, {"method": "PBEsol", "program": "VASP 6.6.1", "values": {"formation energy": -2.707}, "volume_above_measured_percent": 0.8}, {"method": "revPBE", "program": "our DFT code", "values": {"formation energy": -2.449}, "volume_above_measured_percent": 7.2, "vCPU_hours": 0.11, "longest_run": "Our DFT code, revPBE single point (30 atoms, 48 k-points, spin-polarised): 14 s on 4 vCPUs (AMD EPYC)"}, {"method": "RPBE", "program": "our DFT code", "values": {"formation energy": -2.434}, "volume_above_measured_percent": 8.0, "vCPU_hours": 0.13, "longest_run": "Our DFT code, RPBE single point (30 atoms, 48 k-points, spin-polarised): 13 s on 4 vCPUs (AMD EPYC)"}], "GGAs with dispersion forces": [{"method": "BEEF-vdW", "program": "VASP 6.6.1", "values": {"formation energy": -2.622}, "volume_above_measured_percent": 4.4}, {"method": "optB86b-vdW", "program": "VASP 6.6.1", "values": {"formation energy": -2.769}, "volume_above_measured_percent": 1.2}, {"method": "optB88-vdW", "program": "VASP 6.6.1", "values": {"formation energy": -2.821}, "volume_above_measured_percent": 1.6}, {"method": "PBE+D3", "program": "our DFT code", "values": {"formation energy": -2.691}, "volume_above_measured_percent": 1.3, "vCPU_hours": 0.14, "longest_run": "Our DFT code, PBE+D3 single point (30 atoms, 48 k-points, spin-polarised): 15 s on 4 vCPUs (AMD EPYC)"}, {"method": "rev-vdW-DF2", "program": "VASP 6.6.1", "values": {"formation energy": -2.753}, "volume_above_measured_percent": 1.4}, {"method": "revPBE+D3", "program": "our DFT code", "values": {"formation energy": -2.616}, "volume_above_measured_percent": 1.6, "vCPU_hours": 0.13, "longest_run": "Our DFT code, revPBE+D3 single point (30 atoms, 48 k-points, spin-polarised): 15 s on 4 vCPUs (AMD EPYC)"}, {"method": "rVV10", "program": "VASP 6.6.1", "values": {"formation energy": -2.735}, "volume_above_measured_percent": 2.6}, {"method": "vdW-DF-cx", "program": "VASP 6.6.1", "values": {"formation energy": -2.727}, "volume_above_measured_percent": 1.1}, {"method": "vdW-DF2", "program": "VASP 6.6.1", "values": {"formation energy": -2.769}, "volume_above_measured_percent": 5.6}, {"method": "vdW-DF3-opt2", "program": "VASP 6.6.1", "values": {"formation energy": -2.787}, "volume_above_measured_percent": 0.8}, {"method": "BEEF-vdW, with its ensemble's spread", "program": "VASP 6.6.1", "relaxed_again_from": "r²SCAN", "uncertainty_of_the_calculation": {"formation energy": 0.23}, "values": {"formation energy": -2.622}}], "meta-GGAs": [{"method": "LAK", "program": "VASP 6.6.1", "values": {"formation energy": -2.843}, "volume_above_measured_percent": 0.2}, {"method": "MS2", "program": "VASP 6.6.1", "values": {"formation energy": -2.679}, "volume_above_measured_percent": 0.1}, {"method": "revTPSS", "program": "VASP 6.6.1", "notes": ["In our tests this functional took one or more elements, which it isn't run on, to energies that seem too low by over 0.1 eV per atom. A compound could do the same."], "values": {"formation energy": -2.682}, "volume_above_measured_percent": 2.0}, {"method": "r²SCAN", "program": "our DFT code", "values": {"formation energy": -2.862, "cohesive energy": 5.92}, "volume_above_measured_percent": 0.3, "vCPU_hours": 0.13, "longest_run": "Our DFT code, r²SCAN single point with band energies (30 atoms, 48 k-points, bands at 59 k-points): 29 s on 4 vCPUs (Intel Xeon 6975P-C)"}, {"method": "r²SCAN", "program": "VASP 6.6.1", "values": {"formation energy": -2.859, "cohesive energy": 5.9}, "volume_above_measured_percent": 0.3}, {"method": "r²SCAN", "program": "ABINIT 10.8.3", "notes": ["With this program's PAW files, the formation energies of some oxides, nitrides and fluorides lay 0.04 to 0.07 eV per atom from another program's in tests."], "values": {"formation energy": -2.887}, "volume_above_measured_percent": 0.0}, {"method": "r²SCAN+D3", "program": "our DFT code", "values": {"formation energy": -2.906}, "volume_above_measured_percent": -0.9, "vCPU_hours": 0.25, "longest_run": "Our DFT code, r²SCAN+D3 single point with band energies (30 atoms, 48 k-points, bands at 59 k-points): 28 s on 16 vCPUs (Intel Xeon)"}, {"method": "r²SCAN+D4", "program": "our DFT code", "values": {"formation energy": -2.897}, "volume_above_measured_percent": -0.5, "vCPU_hours": 0.18, "longest_run": "Our DFT code, r²SCAN+D4 single point (30 atoms, 48 k-points, spin-polarised): 17 s on 4 vCPUs (AMD EPYC)"}, {"method": "r²SCAN+rVV10", "program": "our DFT code", "values": {"formation energy": -2.915, "cohesive energy": 6.03}, "volume_above_measured_percent": -0.8, "vCPU_hours": 0.26, "longest_run": "Our DFT code, r²SCAN+rVV10 single point with band energies (30 atoms, 48 k-points, bands at 59 k-points): 28 s on 16 vCPUs (Intel Xeon)"}, {"method": "SCAN", "program": "VASP 6.6.1", "values": {"formation energy": -2.885}, "volume_above_measured_percent": -0.2}], "hybrid functionals": [{"method": "B3LYP", "program": "our DFT code", "values": {"formation energy": -2.812}, "volume_above_measured_percent": 3.1, "vCPU_hours": 0.59, "longest_run": "Our DFT code, B3LYP relaxation (30 atoms, 18 k-points, 6 steps): 85 s on 16 vCPUs (AMD EPYC)"}, {"method": "HSE06", "program": "our DFT code", "values": {"formation energy": -2.731}, "volume_above_measured_percent": 1.1, "vCPU_hours": 0.51, "longest_run": "Our DFT code, HSE06 relaxation (30 atoms, 18 k-points, 5 steps): 33 s on 16 vCPUs (AMD EPYC)"}, {"method": "HSE06", "program": "VASP 6.6.1", "values": {"formation energy": -2.729}, "volume_above_measured_percent": 0.9}, {"method": "HSE06+D3", "program": "our DFT code", "values": {"formation energy": -2.824}, "volume_above_measured_percent": -2.0, "vCPU_hours": 0.61, "longest_run": "Our DFT code, HSE06 single point with band energies (30 atoms, 18 k-points, bands at 1 k-point): 41 s on 16 vCPUs (Intel Xeon)"}, {"method": "HSEsol", "program": "our DFT code", "values": {"formation energy": -2.825}, "volume_above_measured_percent": -1.4, "vCPU_hours": 0.93, "longest_run": "Our DFT code, HSEsol relaxation (30 atoms, 18 k-points, 6 steps): 2.1 min on 16 vCPUs (AMD EPYC)"}, {"method": "PBE0", "program": "our DFT code", "values": {"formation energy": -2.739}, "volume_above_measured_percent": 1.0, "vCPU_hours": 0.79, "longest_run": "Our DFT code, PBE0 relaxation (30 atoms, 18 k-points, 5 steps): 1.9 min on 16 vCPUs (Intel Xeon)"}, {"method": "r²SCAN0", "program": "our DFT code", "values": {"formation energy": -2.919}, "volume_above_measured_percent": -1.2, "vCPU_hours": 0.71, "longest_run": "Our DFT code, r²SCAN0 relaxation (30 atoms, 18 k-points, 6 steps): 88 s on 16 vCPUs (AMD EPYC)"}, {"method": "r²SCANh", "program": "our DFT code", "values": {"formation energy": -2.886}, "volume_above_measured_percent": -0.3, "vCPU_hours": 0.49, "longest_run": "Our DFT code, r²SCANh relaxation (30 atoms, 18 k-points, 5 steps): 32 s on 16 vCPUs (AMD EPYC)"}], "the RPA": [{"method": "RPA", "program": "VASP 6.6.1", "structure_from": "r²SCAN", "uncertainty_of_the_calculation": {"formation energy": 0.03}, "notes": ["The RPA's orbitals, r²SCAN's and not PBEsol's, were chosen here partly because they matched measured energies and volumes slightly better, in tests that may have included this crystal."], "values": {"formation energy": -2.91}}], "quantum Monte Carlo and coupled clusters": [{"method": "diffusion Monte Carlo", "program": "QMCPACK 4.4.0; Quantum ESPRESSO 7.5", "structure_from": "r²SCAN", "uncertainty_of_the_calculation": {"cohesive energy": 0.07}, "values": {"cohesive energy": 5.93}}]}, "without_a_value": [{"methods": ["AM05 in VASP"], "why": "It ran, and gave no value of this that we count. Its report says: Elemental O couldn't be calculated in AM05, so there is no formation energy."}, {"methods": ["r²SCAN-L in VASP"], "why": "Our set-up doesn't run it."}, {"methods": ["OFR2 in VASP"], "why": "Our set-up doesn't run it."}, {"methods": ["AFQMC on cohesion, on r²SCAN in our DFT code"], "why": "Our set-up doesn't run it: Its cell has over 96 electrons to be walked, which is too many for the memory that a run is given here, in the larger basis that a cohesive energy needs."}]}